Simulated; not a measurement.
{"material": "Re(0001) on La₂SiO₅(100) (X1 oxyorthosilicate structure)", "family": "metal films on oxides and halides", "design": {"metal": "Re(0001)", "substrate": "La2SiO5(100)"}, "interface": "Re(0001) on La₂SiO₅(100) (X1 oxyorthosilicate structure)", "metal_structure": "hcp", "model": "A clean film on a clean face, at 0 K. It is strained to a common cell with at least six of its atoms to a layer, and never to a smaller one or a multiple of that, even where the two lattices match, so it usually meets the face at many different sites. The work of adhesion is the work to part them, or twice the metal's surface energy if that is less. The contact angle follows from it by the Young–Dupré equation.", "method": "r²SCAN+rVV10 with PAW at 450 eV, in the DFT code. The learned potential PET-MAD searched for the face's reconstruction and the film's placing, and DFT relaxed the lowest that it found, with the ceramic's lower half held and the film's outer layers rigid. There is no dipole correction. Each material's crystal and surface energy, and an insulator's band edges, were calculated once beforehand, and aren't among this design's timed runs.", "check_against_measurements": {"summary": "The work of adhesion was compared with published wetting, mostly read at second hand (Harding 1970, Ogino 1973, Li 1992, Gladkikh 2015, and others). Nearly all is of liquid drops, whose works were divided by 0.78, the median ratio of the liquids' measured tensions to the calculated surface energies. On 46 pairs, changes were 0.73 J/m² off, against 0.84 for predicting none, but changes of substrate alone were no better than predicting none, and Fe, Co and Ni on silica came out about 1 J/m² too low. So the least change is supported only for a change of metal. A single contact angle, fitted to all pairs, does better, at 0.60. Pairs that reacted in the laboratory were left out, though some are allowed here, such as Ti on MgO. The angle was not scored, and the height and the barrier are unchecked. Three pairs that were found later, on Y₂O₃ and BaTiO₃, were missed by 0.4 to 0.6 J/m², and leave those figures nearly as they are. Only 16 of the listed crystals were compared, so the rest are unchecked, as are films of Sb, Bi and compounds.", "properties": {"work of adhesion": {"bar": "missed, with an error in a change of 0.73 J/m² where at most 0.45 was allowed, and 73% of signs right where 80% were needed", "least_change_taken_as_resolved": "0.8 J/m²"}}, "failed": {"a work of adhesion's change between two substrates": "an error in a change of 0.68 J/m², against a bar of 0.45 and 0.60 for predicting no change"}}, "known_limit": "The work to part is the strained film's, while the metal's surface energy is the unstrained one. The contact angle, the cap on the work of adhesion and any interface energy therefore mix the two, and may be biased where the strain changes the film's area by over 5%, as it does in this cell. The size of that bias wasn't calculated.", "work_of_adhesion_J_per_m2": 1.41, "work_to_part_J_per_m2": 1.41, "work_to_part_before_sides_relax_J_per_m2": 1.9, "work_to_part_by_PET_MAD_J_per_m2": 1.11, "given_back_as_sides_relax_J_per_m2": {"film": 0.14, "ceramic": 0.35}, "contact_angle_degrees": 124, "metal_surface_energy_J_per_m2": 3.21, "ceramic_surface_energy_mean_of_both_faces_J_per_m2": 1.08, "first_layer_above_highest_ceramic_atom_angstrom": 2.24, "first_layer_to_nearest_ceramic_atom": {"Re–O": {"least_angstrom": 2.15, "mean_angstrom": 2.83, "film_atoms": 15, "film_atoms_near_the_least": 7, "near_means_within_angstrom": 0.35}, "Re–La": {"least_angstrom": 2.66, "mean_angstrom": 3.37, "film_atoms": 15, "film_atoms_near_the_least": 4, "near_means_within_angstrom": 0.35}, "Re–Si": {"least_angstrom": 3.23, "mean_angstrom": 3.74, "film_atoms": 15, "film_atoms_near_the_least": 9, "near_means_within_angstrom": 0.35}}, "in_the_top_angstrom_of_a_cell_of_the_bare_face": "6 O, 2 La and 2 Si", "area_angstrom2": 104.9, "film_principal_strains": [0.0436, 0.0218], "angle_as_laid_between_film_shortest_in_plane_bond_and_face_shortest_repeat_degrees": 0.0, "k_mesh": [3, 3, 1], "electron_barrier_with_HSE06_edges_eV": 2.5, "ceramic_HSE06_gap_on_its_mesh_eV": 6.28, "barrier_range_over_the_middle_atoms_eV": 0.91, "barrier_definition": "The bulk's HSE06 conduction edge, lined up on the electrostatic potential at the slab's middle atoms, less the slab's r²SCAN+rVV10 Fermi level. The range is the span of those atoms' line-ups. That span is between single sites of a thin, relaxed slab, and isn't the mean's error. In 173 test designs the innermost atoms alone moved the mean by at most about 0.25 eV.", "bulk_HSE06_and_r2SCAN_edges_seconds_on_16_CPUs": 377, "crystals": ["La₂SiO₅ is indexed in P21/c, with a = 9.288 Å, b = 7.463 Å, c = 7.031 Å, β = 108.5°, as DFT relaxed it. It started from the Materials Project's entry mp-5152, which PET-MAD relaxed first."], "structure_relaxed_by_PET_MAD": {"cell_angstrom": [[-7.463, 7.031, 0.0], [-7.463, -7.031, 0.0], [0.0, 0.0, 26.778]], "elements": ["O", "O", "O", "O", "La", "La", "La", "La", "O", "O", "O", "O", "Si", "Si", "Si", "Si", "O", "O", "O", "O", "O", "O", "O", "O", "O", "O", "O", "O", "La", "La", "La", "La", "La", "La", "La", "La", "O", "O", "O", "O", "O", "O", "O", "O", "O", "O", "O", "O", "Si", "Si", "Si", "Si", "O", "O", "O", "O", "La", "La", "La", "La", "O", "O", "O", "O", "Re", "Re", "Re", "Re", "Re", "Re", "Re", "Re", "Re", "Re", "Re", "Re", "Re", "Re", "Re", "Re", "Re", "Re", "Re", "Re", "Re", "Re", "Re", "Re", "Re", "Re", "Re", "Re", "Re", "Re", "Re", "Re", "Re", "Re", "Re", "Re", "Re", "Re", "Re", "Re", "Re", "Re", "Re", "Re", "Re", "Re", "Re", "Re", "Re", "Re", "Re", "Re", "Re", "Re", "Re", "Re", "Re", "Re", "Re", "Re"], "positions_angstrom": [[-9.522, -3.655, 5.5], [-9.522, 3.376, 5.5], [-9.131, -0.139, 5.501], [-1.668, -0.139, 5.501], [-4.406, 3.272, 5.561], [-4.406, -3.76, 5.561], [-14.246, -0.244, 5.561], [-6.784, -0.244, 5.561], [-11.643, -1.433, 5.518], [-4.18, -1.433, 5.518], [-7.01, 2.082, 5.517], [-7.01, -4.949, 5.517], [-8.054, -3.838, 6.141], [-8.054, 3.194, 6.141], [-10.6, -0.322, 6.142], [-3.137, -0.322, 6.142], [-4.153, 1.001, 6.192], [-11.616, 1.001, 6.192], [-7.038, 4.517, 6.192], [-7.038, -2.514, 6.192], [-8.333, -4.089, 7.774], [-8.333, 2.943, 7.774], [-10.321, -0.572, 7.774], [-2.858, -0.572, 7.774], [-14.023, -0.21, 7.823], [-6.56, -0.21, 7.823], [-4.633, 3.306, 7.822], [-4.633, -3.725, 7.822], [-4.654, 0.99, 8.697], [-12.117, 0.99, 8.697], [-6.54, 4.506, 8.697], [-6.54, -2.526, 8.697], [-1.004, 0.746, 8.891], [-8.38, 0.785, 9.031], [-10.233, -2.727, 8.956], [-10.274, 4.262, 8.985], [-2.816, 2.015, 9.699], [-10.271, 1.924, 9.825], [-8.341, -1.529, 9.848], [-8.38, 5.385, 9.733], [-12.099, -1.154, 10.107], [-4.842, -1.322, 9.939], [-6.564, 2.329, 10.106], [-6.319, -4.603, 10.146], [-7.866, -6.323, 11.211], [-7.955, 0.826, 11.658], [-10.587, -2.744, 11.418], [-3.348, -2.726, 11.508], [-11.677, -1.515, 11.672], [-4.286, -1.364, 11.502], [-6.92, 2.126, 11.721], [-6.8, -5.147, 11.627], [-7.783, -4.099, 12.444], [-7.942, 3.279, 12.334], [-10.642, -0.434, 12.391], [-3.154, -0.201, 11.58], [-8.161, -1.544, 12.173], [-8.327, 5.604, 12.084], [-2.898, 2.035, 12.101], [-10.4, 1.991, 12.176], [-5.575, 5.202, 12.492], [-5.556, -1.218, 12.511], [-5.504, 2.046, 12.505], [-12.959, 1.404, 12.48], [-15.548, -0.439, 14.837], [-17.99, 0.745, 14.85], [-20.427, 2.197, 14.634], [-13.044, 0.939, 14.629], [-15.515, 2.375, 14.64], [-18.063, 3.717, 14.841], [-13.051, -1.908, 14.626], [-10.561, 2.298, 14.895], [-13.002, 3.68, 14.815], [-15.552, 5.068, 14.907], [-10.544, -0.536, 14.67], [-15.504, -3.475, 14.647], [-10.495, 5.031, 14.803], [-13.011, 6.367, 14.65], [-15.508, 7.87, 14.786], [-13.827, -0.565, 16.804], [-16.334, 0.871, 16.881], [-18.872, 2.252, 16.843], [-11.43, 0.814, 16.824], [-13.889, 2.226, 16.769], [-16.361, 3.63, 16.877], [-18.876, 5.099, 16.806], [-8.836, 2.272, 16.855], [-11.396, 3.667, 16.907], [-13.828, 5.087, 16.866], [-16.398, 6.507, 16.872], [-13.842, -3.371, 16.7], [-16.327, -1.998, 16.823], [-18.877, -0.57, 16.84], [-13.826, 7.889, 16.764], [-15.518, -0.562, 19.053], [-18.006, 0.844, 19.053], [-20.494, 2.25, 19.053], [-13.031, 0.844, 19.053], [-15.518, 2.25, 19.053], [-18.006, 3.656, 19.053], [-13.031, -1.969, 19.053], [-10.543, 2.25, 19.053], [-13.031, 3.656, 19.053], [-15.518, 5.062, 19.053], [-10.543, -0.562, 19.053], [-15.518, -3.375, 19.053], [-10.543, 5.062, 19.053], [-13.031, 6.469, 19.053], [-15.518, 7.875, 19.053], [-13.86, -0.562, 21.278], [-16.348, 0.844, 21.278], [-18.835, 2.25, 21.278], [-11.372, 0.844, 21.278], [-13.86, 2.25, 21.278], [-16.348, 3.656, 21.278], [-18.835, 5.063, 21.278], [-8.885, 2.25, 21.278], [-11.372, 3.656, 21.278], [-13.86, 5.063, 21.278], [-16.348, 6.469, 21.278], [-13.86, -3.375, 21.278], [-16.348, -1.969, 21.278], [-18.835, -0.562, 21.278], [-13.86, 7.875, 21.278]]}, "structure_relaxed_by_DFT": {"cell_angstrom": [[-7.463, 7.031, 0.0], [-7.463, -7.031, 0.0], [0.0, 0.0, 26.778]], "elements": ["O", "O", "O", "O", "La", "La", "La", "La", "O", "O", "O", "O", "Si", "Si", "Si", "Si", "O", "O", "O", "O", "O", "O", "O", "O", "O", "O", "O", "O", "La", "La", "La", "La", "La", "La", "La", "La", "O", "O", "O", "O", "O", "O", "O", "O", "O", "O", "O", "O", "Si", "Si", "Si", "Si", "O", "O", "O", "O", "La", "La", "La", "La", "O", "O", "O", "O", "Re", "Re", "Re", "Re", "Re", "Re", "Re", "Re", "Re", "Re", "Re", "Re", "Re", "Re", "Re", "Re", "Re", "Re", "Re", "Re", "Re", "Re", "Re", "Re", "Re", "Re", "Re", "Re", "Re", "Re", "Re", "Re", "Re", "Re", "Re", "Re", "Re", "Re", "Re", "Re", "Re", "Re", "Re", "Re", "Re", "Re", "Re", "Re", "Re", "Re", "Re", "Re", "Re", "Re", "Re", "Re", "Re", "Re", "Re", "Re"], "positions_angstrom": [[-9.522, -3.655, 5.5], [-9.522, 3.376, 5.5], [-9.131, -0.139, 5.501], [-1.668, -0.139, 5.501], [-4.406, 3.272, 5.561], [-4.406, -3.76, 5.561], [-14.246, -0.244, 5.561], [-6.784, -0.244, 5.561], [-11.643, -1.433, 5.518], [-4.18, -1.433, 5.518], [-7.01, 2.082, 5.517], [-7.01, -4.949, 5.517], [-8.054, -3.838, 6.141], [-8.054, 3.194, 6.141], [-10.6, -0.322, 6.142], [-3.137, -0.322, 6.142], [-4.153, 1.001, 6.192], [-11.616, 1.001, 6.192], [-7.038, 4.517, 6.192], [-7.038, -2.514, 6.192], [-8.333, -4.089, 7.774], [-8.333, 2.943, 7.774], [-10.321, -0.572, 7.774], [-2.858, -0.572, 7.774], [-14.023, -0.21, 7.823], [-6.56, -0.21, 7.823], [-4.633, 3.306, 7.822], [-4.633, -3.725, 7.822], [-4.654, 0.99, 8.697], [-12.117, 0.99, 8.697], [-6.54, 4.506, 8.697], [-6.54, -2.526, 8.697], [-1.0, 0.737, 8.865], [-8.383, 0.769, 9.022], [-10.236, -2.74, 8.937], [-10.265, 4.25, 8.978], [-2.823, 2.009, 9.69], [-10.276, 1.917, 9.831], [-8.346, -1.534, 9.845], [-8.374, 5.401, 9.736], [-12.097, -1.173, 10.051], [-4.803, -1.298, 9.903], [-6.578, 2.297, 10.058], [-6.344, -4.626, 10.058], [-7.904, -6.292, 11.192], [-7.949, 0.81, 11.676], [-10.618, -2.761, 11.417], [-3.35, -2.742, 11.474], [-11.697, -1.518, 11.625], [-4.285, -1.385, 11.476], [-6.921, 2.112, 11.679], [-6.812, -5.122, 11.56], [-7.779, -4.052, 12.349], [-7.929, 3.281, 12.278], [-10.682, -0.432, 12.35], [-3.17, -0.222, 11.678], [-8.2, -1.569, 12.161], [-8.234, 5.622, 12.073], [-2.86, 2.02, 12.074], [-10.41, 2.002, 12.168], [-5.614, 5.212, 12.416], [-5.587, -1.307, 12.451], [-5.496, 2.03, 12.447], [-12.972, 1.429, 12.402], [-15.573, -0.505, 14.764], [-18.034, 0.755, 14.76], [-20.454, 2.195, 14.595], [-13.078, 0.927, 14.601], [-15.536, 2.348, 14.632], [-18.065, 3.7, 14.759], [-13.075, -1.93, 14.582], [-10.564, 2.278, 14.813], [-13.053, 3.668, 14.766], [-15.594, 5.072, 14.83], [-10.59, -0.536, 14.62], [-15.509, -3.463, 14.618], [-10.535, 5.034, 14.734], [-13.05, 6.357, 14.598], [-15.51, 7.863, 14.722], [-13.859, -0.572, 16.724], [-16.362, 0.872, 16.772], [-18.895, 2.246, 16.746], [-11.443, 0.808, 16.735], [-13.911, 2.226, 16.741], [-16.387, 3.62, 16.795], [-18.898, 5.086, 16.723], [-8.862, 2.258, 16.77], [-11.423, 3.666, 16.794], [-13.858, 5.087, 16.786], [-16.423, 6.493, 16.781], [-13.881, -3.375, 16.694], [-16.361, -2.002, 16.744], [-18.896, -0.572, 16.753], [-13.871, 7.886, 16.722], [-15.531, -0.559, 18.992], [-18.019, 0.847, 18.992], [-20.506, 2.253, 18.992], [-13.044, 0.847, 18.992], [-15.531, 2.253, 18.992], [-18.019, 3.66, 18.992], [-13.044, -1.965, 18.992], [-10.556, 2.253, 18.992], [-13.044, 3.66, 18.992], [-15.531, 5.066, 18.992], [-10.556, -0.559, 18.992], [-15.531, -3.372, 18.992], [-10.556, 5.066, 18.992], [-13.044, 6.472, 18.992], [-15.531, 7.878, 18.992], [-13.873, -0.559, 21.216], [-16.36, 0.847, 21.216], [-18.848, 2.253, 21.216], [-11.385, 0.847, 21.216], [-13.873, 2.253, 21.216], [-16.36, 3.66, 21.216], [-18.848, 5.066, 21.216], [-8.898, 2.253, 21.216], [-11.385, 3.66, 21.216], [-13.873, 5.066, 21.216], [-16.36, 6.472, 21.216], [-13.873, -3.372, 21.216], [-16.36, -1.965, 21.216], [-18.848, -0.559, 21.216], [-13.873, 7.878, 21.216]]}, "notes_on_the_results": {"warnings": ["The ceramic's top, from which the height is taken, is at its highest O, and 0.27 Å above the bare face's. Of the atoms in its outer 1 Å, 8 of 12 O have risen by 0.14 to 0.27 Å, 1 of 4 Si has risen by 0.15 Å and 2 of 12 O have sunk by 0.30 to 0.46 Å. The rest have kept their heights within 0.1 Å."]}, "run_times": ["search of a film's placings with PET-MAD (124 atoms): 83 s on 16 vCPUs (Intel Xeon).", "r²SCAN+rVV10 relaxation of a slab, 5 runs (60 to 124 atoms): 28 to 409 s each on 16 vCPUs (AMD EPYC).", "r²SCAN+rVV10 levels of a slab (124 atoms): 100 s on 16 vCPUs (AMD EPYC)."]}